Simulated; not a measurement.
{"formula": "Y2Te3", "space_group": "C2/m", "property": "refractive index and optical absorption", "method": {"name": "r²SCAN+rVV10 by independent particles, moved to HSE06's gap, without excitons, local fields, phonons or spin–orbit coupling", "program": "dft", "known_error": "In our tests on 54 crystals with direct gaps over 1.2 eV, it missed the refractive index measured below the gap by 3% on average, while Abbe numbers were about a quarter too high, and absorption near the edge was often only half the measured."}, "notes": ["If p, d or f levels of Te form a band edge, spin–orbit coupling mixes them, which can brighten a weak or forbidden transition, though not one that parity forbids, and can shrink the spread between polarisations.", "The onsets share the error of HSE06's gap. In our tests on 150 semiconductors to which it gave 1 to 4 eV, HSE06 missed the measured gap by 0.3 eV on average, and was up to about 1 eV too narrow in ionic ones.", "Coordinates of k are in the reciprocal axes of the conventional cell.", "The remaining notes are on the crystal's structure and ground state.", "Without spin–orbit coupling, a narrow gap in r²SCAN+rVV10 of a compound of Sb, Te, Hg or Tl can be too wide as well as too narrow.", "With spin–orbit coupling a gap in r²SCAN+rVV10 is usually too narrow, so it needn't be nearer the real one than the gap without."], "caution": "Some of these results are doubtful; see the notes after them.", "structure": {"cell": {"a": 7.514, "b": 13.009, "c": 7.502, "beta": 109.52}, "sites": [["Y", "2a", 0, 0, 0], ["Y", "2d", 0, 0.5, 0.5], ["Y", "4g", 0, 0.334, 0], ["Te", "4i", 0.2488, 0, 0.7458], ["Te", "8j", 0.2493, 0.3335, 0.7486]], "relaxed_in": "r²SCAN+rVV10", "starting_structure": "a calculated one from the Alexandria database"}, "values": {"refractive_index_at_long_wavelengths": 2.86, "electronic_permittivity": 8.2, "refractive_index_at_589_nm": 3.55, "refractive_index_at_589_nm_by_polarisation": {"at 13° from c": 3.48, "along b": 3.55, "at 33° from a": 3.62}, "birefringence_at_long_wavelengths": 0.045, "birefringence_at_589_nm": 0.135, "abbe_number": null, "onset_of_direct_absorption_at_1_per_μm_eV": 2.16, "onset_above_band_gap_eV": 1.03, "onset_of_direct_absorption_at_10_per_μm_eV": 2.37, "direct_absorption_at_589_nm_per_μm": 0.75, "efficiency_of_an_ideal_solar_cell_0.5_μm_thick_by_direct_absorption_percent": 9.7}, "ground_state": {"method": "r²SCAN+rVV10", "program": "dft", "energy_above_hull_meV_per_atom": 0, "magnetic_order": "none"}, "notes_on_the_results": {"notes": ["Every transition is moved up by 0.35 eV, which makes the least direct gap 1.86 eV, as in HSE06. The band gap in HSE06 is 1.13 eV, and without phonons nothing is absorbed between the two.", "The transition across r²SCAN+rVV10's least direct gap, at the zone-boundary point k = (0, 1, 0), is weak: its Kane energy 2|p|²/m is 0.12 eV, as a mean over polarisations. The first transition at that point whose mean Kane energy is 1 eV or more lies 0.52 eV higher.", "Some polarisation reaches 1 per μm at 1.99 eV, and at 2.26 eV all of them do, a spread of 0.27 eV. The first polarisation lies at 52° from a and the last at 24° from c, 82° apart.", "Up to 9 eV, the mean ε₂, smoothed, has peaks of 12 at 2.7 eV and 8.3 at 6.0 eV.", "Light of 589 nm lies above the direct gap, so the index there is the real part of a complex one, which we haven't tested and which can change fast with the wavelength. The mean index rises by 0.9643 from 656 to 486 nm, for an Abbe number of 2.7, which doesn't count, since the crystal absorbs at or near those wavelengths.", "Sunlight (AM1.5G) offers 43.2 mA/cm² above the band gap of 1.13 eV, of which a film 500 nm thick on a mirror, with no reflection at its front, absorbs 13.1 by direct transitions. With only the radiative loss of a perfect absorber with that gap, a film's efficiency would be 9.7%. With so indirect a gap a real film also absorbs with a phonon's help, as silicon does, and could be far more efficient.", "Spin–orbit coupling, which is left out, narrows the least direct gap by 0.10 eV, and may move the onsets by as much. A solar cell's efficiency could be far from this one."]}, "run_times": {"this_property": ["HSE06 single point with band energies (10 atoms, 40 k-points, bands at 2 k-points): 35 s on 16 vCPUs (AMD EPYC).", "r²SCAN+rVV10 single point with independent-particle optics, 2 runs (10 atoms, 96 k-points): 47 s (1 k-point for the optics, 41 empty bands) and 22 min (80 empty bands) on 4 vCPUs (AMD EPYC).", "Together these used 1.7 vCPU-hours."]}}